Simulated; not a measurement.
{"formula": "Y(HF)(BF4)2F", "space_group": "P2_1/m", "property": "spin–orbit splittings at the band edges", "method": {"name": "r²SCAN with spin–orbit coupling", "program": "dft", "known_error": "In our tests on 11 semiconductors with no atom heavier than tellurium, r²SCAN's split-off energies were typically 5% under the measured ones (in Carrier and Wei, arXiv:cond-mat/0403409), while its gaps are usually too narrow, and its spin splittings have had only one test against measurement (Sakano et al., arXiv:1205.3005)."}, "notes": ["The bands, and so the gap, were made self-consistent with spin–orbit coupling, with no atom moved.", "The crystal has an inversion, which with time reversal keeps every level twofold, so no band's spins are split.", "Coordinates of k are in the reciprocal axes of the conventional cell.", "The remaining notes are on the crystal's structure and ground state.", "The gap of a halide in r²SCAN is typically 25 to 35% too narrow, by our tests."], "structure": {"cell": {"a": 6.956, "b": 5.666, "c": 8.599, "beta": 113.27}, "sites": [["Y", "2e", 0.2281, 0.25, 0.154], ["B", "2e", 0.4226, 0.25, 0.8104], ["B", "2e", 0.7405, 0.25, 0.5506], ["H", "2e", 0.9393, 0.25, 0.3522], ["F", "2a", 0, 0, 0], ["F", "2e", 0.2743, 0.25, 0.8841], ["F", "2e", 0.3317, 0.25, 0.639], ["F", "2e", 0.5662, 0.25, 0.3974], ["F", "2e", 0.922, 0.25, 0.5197], ["F", "2e", 0.9398, 0.25, 0.2404], ["F", "4f", 0.2613, 0.5491, 0.3541], ["F", "4f", 0.4466, 0.5481, 0.13]], "relaxed_in": "r²SCAN", "starting_structure": "a guess, made by putting other elements into another crystal's structure, and relaxing or resizing it with learned potentials"}, "values": {"r²SCAN_gap_without_the_coupling_eV": 8.69, "r²SCAN_gap_with_the_coupling_eV": 8.68, "valence_top_at": "zone-boundary point k = (0, 0, 0.5)", "conduction_bottom_at": "zone-boundary point k = (0.5, 0, 0)", "valence_spin_splitting_meV": 0, "valence_spin_splitting_coefficient_α_eV_Å": 0, "conduction_spin_splitting_meV": 0, "conduction_spin_splitting_coefficient_α_eV_Å": 0}, "ground_state": {"method": "r²SCAN", "program": "dft", "energy_above_hull_meV_per_atom": 0, "magnetic_order": "none"}, "notes_on_the_results": {"notes": ["Without the coupling, neither edge is a threefold level that lies clear of the other bands, so no split-off energy is given."]}, "run_times": {"this_property": ["r²SCAN+SOC single point with band energies (28 atoms, 36 k-points, with a search for the band edges over many further k-points): 43 s on 16 vCPUs (Intel Xeon)."]}}